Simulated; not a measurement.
{"formula": "BiMgAtO6", "space_group": "P312", "property": "spin–orbit splittings at the band edges", "method": {"name": "r²SCAN with spin–orbit coupling", "program": "dft", "known_error": "In our tests on 11 semiconductors with no atom heavier than tellurium, r²SCAN's split-off energies were typically 5% under the measured ones (in Carrier and Wei, arXiv:cond-mat/0403409), while its gaps are usually too narrow, and its spin splittings have had only one test against measurement (Sakano et al., arXiv:1205.3005)."}, "notes": ["The bands, and so the gap, were made self-consistent with spin–orbit coupling, with no atom moved.", "Coordinates of k are in the reciprocal axes of the conventional cell.", "The remaining notes are on the crystal's structure and ground state.", "Nearly all the compounds of At from which the hull is built are copies of like elements' compounds, so a missing competing phase is likelier than usual.", "Spin–orbit coupling, left out unless a result names it, is strong in At. In our r²SCAN tests it raised four astatides' formation energies by 0.2 eV per At atom, lowered KAtF₄'s by as much, and narrowed the astatides' gaps by up to 0.9 eV.", "With spin–orbit coupling a gap in r²SCAN is usually too narrow, so it needn't be nearer the real one than the gap without."], "structure": {"cell": {"a": 5.347, "c": 4.964}, "sites": [["Bi", "1a", 0, 0, 0], ["Mg", "1d", "1/3", "2/3", 0.5], ["At", "1f", "2/3", "1/3", 0.5], ["O", "6l", 0.3668, 0.011, 0.7234]], "relaxed_in": "r²SCAN", "starting_structure": "a guess, made by putting other elements into another crystal's structure, with its cell estimated from like compounds, by learned potentials and a fit to DFT's volumes"}, "values": {"r²SCAN_gap_without_the_coupling_eV": 0.54, "r²SCAN_gap_with_the_coupling_eV": 0.38, "valence_top_at": "near k = (0.67, −0.33, 0.16)", "conduction_bottom_at": "near k = (0.67, −0.33, 0.26)", "valence_spin_splitting_meV": 8, "conduction_spin_splitting_meV": 230}, "ground_state": {"method": "r²SCAN", "program": "dft", "energy_above_hull_meV_per_atom": 99, "magnetic_order": "none"}, "notes_on_the_results": {"notes": ["Without the coupling, neither edge is a threefold level that lies clear of the other bands, so no split-off energy is given.", "Spins at the valence edge: the band's two branches lie 7.6 meV apart. The edge is a valley away from the k-points at which time reversal makes them meet, so it has no linear coefficient. Of such points the band comes nearest to the edge at A, 222 meV lower, near which its branches part by 2αk, with α of 0.24 eV Å across [0 0 1] and 0.12 along it.", "Spins at the conduction edge: the band's two branches lie 234 meV apart, with their spins along [0 0 1]. The edge is a valley away from the k-points at which time reversal makes them meet, so it has no linear coefficient.", "The remaining notes are on the crystal's structure and ground state.", "At its size, the gap in r²SCAN is typically 20 to 40% too narrow, by our tests, and can be under half the real one."]}, "run_times": {"this_property": ["r²SCAN+SOC single point with band energies (9 atoms, 150 k-points, with a search for the band edges over many further k-points): 70 s on 16 vCPUs (Intel Xeon)."]}}